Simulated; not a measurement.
{"formula": "La3YGa4", "space_group": "P4/mmm", "property": "orbital make-up of the electronic states", "method": {"name": "r²SCAN, with Löwdin's projections of the states", "program": "our DFT code", "known_error": "In our tests on 61 crystals, our DFT code and VASP agreed within 0.05 eV on a centre and 1 point on a share nine times in ten, but another choice of orbitals often changes a share by 10 to 60% of itself, and typically moves a centre by 0.1 eV, or by 0.3 for an early metal's d and 0.7 for a metal's p."}, "notes": ["Our DFT code projects the states on free atoms' orbitals, made orthogonal by Löwdin's method, and our own script averages over energy, so counts and shares are approximate.", "A shell's centre is the mean energy of the middle 80% of its filled states, over all its element's atoms, and its marks are the means around their 10% and 90% points. Its count includes its share of the bonds, so a formally empty shell has one too.", "Energies are from the Fermi level, and states are counted down to −12 eV, or −17 for La 5d, Y 4d, Ga 4s and Ga 4p. A shell may have gaps between its marks, so its centre is a mean and needn't be a level. Weight in a distant band can pull a mark far out, and the centre too.", "Densities of states are of both spins, and are converged to about 5%, except beside narrow peaks and in dips. Those at the Fermi level are averaged over about 0.1 eV, so beside a steep edge they take in its tail.", "The rest of the states lies in shells that aren't named, such as most elements' outer s, or in no orbital, as between the atoms. Most metals' empty p shells aren't projected on, so their neighbours' counts and shares take in part of that weight.", "The d shells of La and Y are wide enough to take in part of the neighbours' states, so their weight in the filled states and at the Fermi level can be too high.", "The f shell of La is empty in the free atom, so its count is mixed in from other states, and its weight in the filled states and at the Fermi level depends much on the projection."], "structure": {"cell": {"a": 3.707, "c": 14.997}, "sites": [["La", "1a", 0, 0, 0], ["La", "2g", 0, 0, 0.2575], ["Y", "1b", 0, 0, 0.5], ["Ga", "2h", 0.5, 0.5, 0.1292], ["Ga", "2h", 0.5, 0.5, 0.3916]], "relaxed_in": "r²SCAN", "starting_structure": "a calculated one from the Alexandria database"}, "values": {"filled_shells": {"La 5d": {"electrons_per_atom": 2.2, "centre_eV": -1.91, "lower_mark_eV": -5.9, "upper_mark_eV": -0.3}, "La 4f": {"electrons_per_atom": 0.2, "centre_eV": -1.02, "lower_mark_eV": -3.6, "upper_mark_eV": -0.2}, "Y 4d": {"electrons_per_atom": 2.1, "centre_eV": -2.19, "lower_mark_eV": -6.1, "upper_mark_eV": -0.3}, "Ga 4s": {"electrons_per_atom": 1.2, "centre_eV": -5.98, "lower_mark_eV": -7.0, "upper_mark_eV": -4.0}, "Ga 4p": {"electrons_per_atom": 2.0, "centre_eV": -1.57, "lower_mark_eV": -3.9, "upper_mark_eV": -0.4}}, "states_at_the_fermi_level_per_eV_per_atom": 0.42, "mean_states_per_eV_per_atom_in_ranges_from_the_fermi_level": {"−1.5 to 0 eV": 0.71, "−0.3 to 0 eV": 0.63, "0 to 0.3 eV": 0.37, "0 to 1.5 eV": 0.98}, "shares_at_the_fermi_level_percent": {"La 5d": 46, "Ga 4p": 28, "Y 4d": 12, "La 4f": 7, "Ga 4s": 5, "the rest": 4}, "states_at_the_fermi_level_per_eV_per_atom_of_its_element": {"La 5d": 0.51, "La 4f": 0.072, "Y 4d": 0.38, "Ga 4s": 0.039, "Ga 4p": 0.23}}, "ground_state": {"method": "r²SCAN", "program": "our DFT code", "energy_above_hull_meV_per_atom": 75, "magnetic_order": "none"}, "notes_on_the_results": {"notes": ["Within 1.5 eV of the Fermi level the density of states, per eV and atom and averaged over about 0.1 eV, is highest (1.69) at +1.05 eV. Within 1.5 eV of the Fermi level it is lowest (0.33) at +0.35 eV."]}, "run_times": {"this_property": ["Our DFT code, r²SCAN single point with density of states (8 atoms, 300 k-points, 1,620-point k-mesh for the density of states): 20 s on 16 vCPUs (AMD EPYC)."]}}